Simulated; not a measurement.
{"formula": "BaMoCl6", "space_group": "R-3", "property": "orbital make-up of the electronic states", "method": {"name": "r²SCAN+U+rVV10 (U = 2.7 eV on Mo), with Löwdin's projections of the states", "program": "our DFT code", "known_error": "In our tests on eleven compounds of Cr to Ni, VASP's U, which acts on other orbitals than our DFT code's, gave the d states 1 to 9 points more of the valence edge, in one made the lowest empty state another band's, and moved the d states' centre up by up to 0.4 eV and the anion's p down by up to 0.6 in the five where those were compared, while another choice of orbitals often changes a share by 10 to 60% of itself."}, "notes": ["Our DFT code projects the states on free atoms' orbitals, made orthogonal by Löwdin's method, and our own script averages over energy, so counts and shares are approximate.", "A shell's centre is the mean energy of the middle 80% of its filled states, over all its element's atoms, and its marks are the means around their 10% and 90% points. Its count includes its share of the bonds, so a formally empty shell has one too.", "Energies are from the valence-band top, and states are counted down to −17 eV. A shell may have gaps between its marks, so its centre is a mean and needn't be a level. Weight in a distant band can pull a mark far out, and the centre too.", "The U lowers the filled states of the shell that it acts on and raises the empty ones, so these figures depend on its size.", "The shares of the highest filled and the lowest empty state are means over any states that are degenerate with them. Those within 0.3 eV can differ, since a flatter band nearby can outweigh that state.", "The rest of the states lies in shells that aren't named, such as most elements' outer s, or in no orbital, as between the atoms. Most metals' empty p shells aren't projected on, so their neighbours' counts and shares take in part of that weight.", "The empty d shell of Ba is projected on for the shares, and not for the counts.", "The d shell of Ba is wide enough to take in part of the neighbours' states, so its weight in the filled states can be too high.", "These states are calculated without spin–orbit coupling, which would split Ba 5p.", "The remaining notes are on the crystal's structure and ground state.", "r²SCAN+U+rVV10 can choose the wrong magnetic order, or give one to a crystal that really has none."], "caution": "The crystal's structure or ground state is in some doubt; see the notes after the results.", "structure": {"cell": {"a": 6.554, "c": 18.156}, "sites": [["Ba", "3a", 0, 0, 0], ["Mo", "3b", 0, 0, 0.5], ["Cl", "18f", 0.0067, 0.4055, 0.091]], "relaxed_in": "r²SCAN+U+rVV10 (U = 2.7 eV on Mo)", "starting_structure": "a calculated one from the Alexandria database"}, "values": {"filled_shells": {"Ba 5p": {"electrons_per_atom": 6.0, "centre_eV": -11.57, "lower_mark_eV": -11.8, "upper_mark_eV": -11.5}, "Mo 4d": {"electrons_per_atom": 4.4, "centre_eV": null, "lower_mark_eV": null, "upper_mark_eV": -0.3}, "Cl 3p": {"electrons_per_atom": 5.5, "centre_eV": -2.12, "lower_mark_eV": -3.9, "upper_mark_eV": -0.8}}, "shares_within_0.3_eV_of_the_valence_band_top_percent": {"Cl 3p": 61, "Mo 4d": 36, "Ba 5d": 2, "the rest": 2}, "shares_within_0.3_eV_of_the_conduction_band_bottom_percent": {"Mo 4d": 68, "Cl 3p": 27, "Ba 5d": 2, "the rest": 2}, "shares_of_the_highest_filled_state_percent": {"Cl 3p": 62, "Mo 4d": 37, "the rest": 2}, "shares_of_the_lowest_empty_state_percent": {"Mo 4d": 74, "Cl 3p": 19, "Ba 5d": 5, "the rest": 2}, "other_spins_edge_below_the_valence_band_top_eV": 0.7, "other_spins_edge_above_the_conduction_band_bottom_eV": 1.31, "top_and_bottom_have_opposite_spins": false}, "ground_state": {"method": "r²SCAN+U+rVV10", "program": "our DFT code", "energy_above_hull_meV_per_atom": 48, "magnetic_order": "ferromagnetic"}, "notes_on_the_results": {"notes": ["Part of Mo 4d lies far down, among the s bands, which pull its lower mark down to −7.8 eV, and can pull its centre too, which comes out at −3.32 eV, so neither is given as a value.", "The highest energy at which Ba 5p holds most of the states is −11.51 eV, and the next band begins 6.95 eV above that.", "The remaining notes are on the crystal's structure and ground state.", "The electrons with a U may settle in several states, and this is the lowest that a search found in this cell.", "The gap in r²SCAN+U+rVV10 may be too narrow, but a U on Mo or W can also open a gap in a crystal that is really a metal."]}, "run_times": {"this_property": ["Our DFT code, r²SCAN+U+rVV10 single point with density of states, 2 runs (8 atoms, 6×6×6 k-mesh, 10×10×10 k-mesh for the density of states, spin-polarised): 44 to 52 s each on 16 vCPUs (Intel Xeon).", "Of these, the runs added for the analysis of the shells (methods run: r²SCAN+U+rVV10) used 14 vCPU-minutes.", "Of these, the runs added for the analysis of the band edges (methods run: r²SCAN+U+rVV10) used 12 vCPU-minutes.", "A calculation may also rest on runs that weren't added for it."]}}